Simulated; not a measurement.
{"formula": "GdZrF7", "space_group": "P2_1", "property": "effective masses", "method": {"name": "r²SCAN without spin–orbit coupling or phonons, as the bare bands' conductivity masses, averaged over each edge's carriers at 300 K", "program": "The DFT code and BoltzTraP2 26.3.1"}, "notes": ["A carrier's mass is the harmonic mean over directions.", "The distance to the next band is the least at one k-point, among the states within 0.1 eV of the edge.", "Spin–orbit coupling on its heavy atoms can change the masses markedly.", "The moments are held in their order, which a real crystal may have lost at 300 K. Another order, even of nearly the same energy, can halve or double a heavy mass.", "Values are capped at 50 mₑ. A heavier mass is only rough, and the interpolation's noise can make it far too light.", "Coordinates of k are in the reciprocal axes of the conventional cell.", "The remaining notes are on the crystal's structure and ground state.", "The gap of a halide in r²SCAN is typically 25 to 35% too narrow, by our tests.", "r²SCAN can choose the wrong magnetic order, or give one to a crystal that really has none."], "caution": "Some of these results are doubtful; see the notes after them.", "structure": {"cell": {"a": 6.127, "b": 5.801, "c": 8.302, "beta": 102.86}, "sites": [["Gd", "2a", 0.1539, 0, 0.1871], ["Zr", "2a", 0.314, 0.9913, 0.7251], ["F", "2a", 0.068, 0.2259, 0.7101], ["F", "2a", 0.0479, 0.3044, 0.0223], ["F", "2a", 0.1008, 0.722, 0.709], ["F", "2a", 0.2647, 0.9982, 0.4779], ["F", "2a", 0.3594, 0.9871, 0.9725], ["F", "2a", 0.4456, 0.2516, 0.2666], ["F", "2a", 0.4375, 0.7272, 0.2545]], "relaxed_in": "r²SCAN", "starting_structure": "a calculated one from the Materials Project"}, "values": {"electron_mass_mₑ": "over 50", "electron_masses_by_direction_mₑ": {"along b": "over 50", "at 5° from a": "over 50", "at 5° from the normal to the ab plane": "over 50"}, "electron_density_of_states_mass_mₑ": 31, "effective_density_of_conduction_states_at_300_K_per_cm3": 4.3e+21, "conduction_bottom_at": "zone-boundary point k = (0.5, 0, −0.5)", "distance_to_the_next_conduction_band_of_its_spin_eV": 0.0, "hole_mass_mₑ": "over 50", "hole_masses_by_direction_mₑ": {"along b": 22, "at 14° from c": "over 50", "at 14° from the normal to the bc plane": "over 50"}, "hole_density_of_states_mass_mₑ": 21, "effective_density_of_valence_states_at_300_K_per_cm3": 2.4e+21, "valence_top_at": "zone-boundary point k = (0.5, 0, −0.5)", "distance_to_the_next_valence_band_of_its_spin_eV": 0.03}, "ground_state": {"method": "r²SCAN", "program": "dft", "energy_above_hull_meV_per_atom": 23, "magnetic_order": "antiferromagnetic", "kind_of_order_is_decided_in_this_method": false}, "notes_on_the_results": {"notes": ["Electrons, whose edge lies at the zone-boundary point k = (0.5, 0, −0.5): 57 mₑ along b, 210 at 5° from a and 780 at 5° from the normal to the ab plane, with a harmonic mean of 130. Their density-of-states mass, with all bands and valleys, is 31.0 mₑ. At the edge's own wavevector, the next band of its spin lies 0.06 eV higher. Among the states within 0.1 eV of the edge, that vertical distance falls to zero.", "Holes, whose edge lies at the zone-boundary point k = (0.5, 0, −0.5): 21.8 mₑ along b, 100 at 14° from c and 320 at 14° from the normal to the bc plane, with a harmonic mean of 51. Their density-of-states mass, with all bands and valleys, is 21.1 mₑ. At the edge's own wavevector, the next band of its spin lies 0.09 eV lower. Among the states within 0.1 eV of the edge, that vertical distance falls to about 0.03 eV.", "HSE06 puts the conduction bottom at Γ, so the electrons' masses may differ from these.", "The conduction bottom may be gadolinium's empty 4f level, as it chiefly was in 13 of the 29 crystals with Gd and a gap over 4 eV whose edges we analysed. The electrons' masses then depend strongly on where that level falls, and in one repeat a second code's was nearly three times as heavy.", "The remaining notes are on the crystal's structure and ground state.", "Another structure of this formula, one built by analogy in space group P2_1/c, lies 5 meV per atom below the crystal.", "The magnetic order is undecided, since the lowest states are too close to rank with confidence.", "The gap depends on the order: in r²SCAN and on the same k-points, another state, with a net moment of 7.0 μB per formula unit, has a gap that is 0.10 eV narrower."], "on_the_method": {"known_error": "We have no test on magnets or on bands as narrow as its electrons' and holes', whose masses depend strongly on the functional, and whose real carriers often hop as small polarons."}}, "run_times": {"this_property": ["r²SCAN single point with band energies, 4 runs (18 atoms, 150 k-points, spin-polarised): from 68 s (bands at 24 k-points) to 3.5 min (bands at 320 k-points) on 16 vCPUs (Intel Xeon), summing to 9.6 min.", "BoltzTraP2, band interpolation and Boltzmann transport (18 atoms, 32 bands, 101 irreducible k-points): 7 s on 4 vCPUs (AMD EPYC).", "Together these used 2.6 vCPU-hours."]}}